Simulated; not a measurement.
{"formula": "YTiAu6", "space_group": "Pmm2", "property": "relaxed structure and formation energy", "method": {"name": "r²SCAN", "program": "our DFT code", "known_error": "On alloys and other crystals with few anions or none in our tests, it missed measured formation enthalpies by 0.05 eV per atom and volumes by 1.5% on average. Its competing phases and elements may have used any of our builds. Put on one zero, their energies agreed within 0.13 meV per atom in nine of ten, but about one magnetic run in fifty ended in another state."}, "notes": ["A learned potential took the relaxation's first steps, and DFT finished it. No distortion of lower symmetry was looked for, except any that an order of spins or orbitals brings, so the crystal may be unstable against one.", "The values with spin–orbit coupling rest on a further run, with no atom moved and the spins started along c. All the others leave it out. In our tests on six compounds, our DFT code and VASP differed by 0.01 eV per atom on average in the coupling's effect on the formation energy.", "The hull is built from a list of measured and predicted phases of these elements, in the same method. Most of those were relaxed by a learned potential and then loosely by DFT, which in a few left the potential's cell as it was.", "In our tests the cohesive energies of 22 transition metals missed by 0.4 eV per atom on average, and a compound carries its elements' errors in proportion.", "The states at the Fermi level are averaged over about 0.1 eV.", "A label such as Au1 counts that element's sites, in the structure's order.", "The formation energy is relative to hcp Y (ferromagnetic in r²SCAN, unlike the real metal; the moments lower that metal by about 40 meV per Y atom), ω-Ti (lower in r²SCAN than its usual form) and fcc Au.", "Our list of phases has no other structure of this formula, so none was compared.", "r²SCAN can give a metal moments that are too large, or that the real one lacks, and can choose the wrong order."], "caution": "Some of these results are doubtful; see the notes after them.", "values": {"formation_energy_eV_per_atom": -0.541, "energy_above_hull_meV_per_atom": 30, "cohesive_energy_eV_per_atom": 4.21, "band_gap_eV": 0.0, "states_at_fermi_level_per_eV_per_atom": 0.4, "unenhanced_sommerfeld_coefficient_mJ_per_K2_per_mol_of_atoms": 0.94, "density_g_per_cm3": 14.91, "volume_Å3_per_atom": 18.36, "magnetic_order": "antiferromagnetic", "kind_of_order_is_decided_in_this_method": false, "net_moment_μB_per_formula_unit": 0.0, "formation_energy_with_spin_orbit_eV_per_atom": -0.558, "band_gap_with_spin_orbit_eV": 0.0, "states_at_fermi_level_with_spin_orbit_per_eV_per_atom": 0.41, "dimensions_of_bonding": 3, "is_polar": true, "nearest_neighbours_Å": {"Au–Au": 2.8, "Ti–Au": 2.83, "Y–Au": 2.96}, "neighbours": {"Y": "12 Au at 2.96 to 3.07 Å [anticuboctahedron]", "Ti": "12 Au at 2.83 to 3.07 Å [anticuboctahedron]", "Au1": "8 Au (2 at 2.80, 2 at 2.92 and 4 at 2.95 Å), 2 Ti at 2.85 Å and 2 Y at 3.07 Å [anticuboctahedron]", "Au2": "8 Au (2 at 2.90, 4 at 3.02 and 2 at 3.03 Å), 2 Y at 2.96 Å and 2 Ti at 3.07 Å [anticuboctahedron]", "Au3": "8 Au at 2.80 to 3.29 Å, 2 Ti at 2.94 Å and 2 Y at 2.97 and 2.98 Å [anticuboctahedron]", "Au4": "2 Ti at 2.83 and 2.91 Å, 8 Au at 2.88 to 3.26 Å and 2 Y at 3.03 Å [anticuboctahedron]"}, "lowest_mixture_of_other_formulas": [{"formula": "YAu4", "space_group": "I4/m", "share_of_atoms": 0.625, "formation_energy_eV_per_atom": -0.62, "structure_is_by_analogy": true}, {"formula": "TiAu2", "space_group": "Cmcm", "share_of_atoms": 0.375, "formation_energy_eV_per_atom": -0.489, "structure_is_from": "our own calculations"}], "energy_above_that_mixture_meV_per_atom": 30}, "structure": {"cell": {"a": 4.826, "b": 6.134, "c": 4.962}, "sites": [["Y", "1a", 0, 0, 0], ["Ti", "1d", 0.5, 0.5, 0.3201], ["Au", "1b", 0, 0.5, 0.0129], ["Au", "1c", 0.5, 0, 0.3452], ["Au", "2g", 0, 0.2679, 0.4983], ["Au", "2h", 0.5, 0.2654, 0.8296]], "relaxed_in": "r²SCAN", "before_relaxation": {"source": "a calculated one from the Open Quantum Materials Database", "space_group": "Pmm2", "cell": {"a": 4.863, "b": 6.14, "c": 5.004}, "sites": [["Y", "1a", 0, 0, 0], ["Ti", "1d", 0.5, 0.5, 0.3172], ["Au", "1b", 0, 0.5, 0.0145], ["Au", "1c", 0.5, 0, 0.3418], ["Au", "2g", 0, 0.2668, 0.4991], ["Au", "2h", 0.5, 0.2652, 0.828]]}}, "notes_on_the_results": {"notes": ["The magnetic order is undecided, since the lowest states are too close to rank with confidence."]}, "run_times": {"relaxation_and_ground_state": ["The learned potential PET-MAD, first guess at the structure, which DFT may not use (8 atoms): 11 s on 4 vCPUs (AMD EPYC).", "Our DFT code, r²SCAN single point, 7 runs (8 atoms): from 22 s (200 k-points, light settings) to 54 s (250 k-points, spin-polarised, light settings) on 4 vCPUs (Intel Xeon), summing to 4.7 min.", "Our DFT code, r²SCAN single point, 7 runs (spin-polarised): from 16 s (16 atoms, 108 k-points, light settings) to 47 s (16 atoms, 288 k-points) on 16 vCPUs (AMD EPYC), summing to 3.1 min.", "Our DFT code, r²SCAN relaxation, 2 runs (spin-polarised): 20 s (8 atoms, 240 k-points, 5 steps) and 78 s (16 atoms, 288 k-points, 4 steps) on 16 vCPUs (AMD EPYC).", "Our DFT code, r²SCAN single point, 4 runs (16 atoms, spin-polarised, light settings): from 43 s to 59 s (both of those: 120 k-points) on 16 vCPUs, summing to 3.3 min.", "Our DFT code, r²SCAN single point with band energies (16 atoms, 288 k-points, bands at 140 k-points, spin-polarised): 87 s on 16 vCPUs (AMD EPYC).", "Our DFT code, r²SCAN single point with density of states (16 atoms, 75 k-points, 600-point k-mesh for the density of states, spin-polarised): 44 s on 16 vCPUs (AMD EPYC).", "Our DFT code, r²SCAN+SOC single point with density of states (16 atoms, 75 k-points, 600-point k-mesh for the density of states): 96 s on 16 vCPUs (AMD EPYC).", "Together these used 3.5 vCPU-hours."]}}